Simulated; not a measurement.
{"formula": "Ni5SnTe2", "space_group": "I4/mmm", "property": "magnetic ground state among collinear orders", "method": {"name": "r²SCAN+rVV10", "program": "dft", "known_error": "On metals of V to Ni other than oxides and halides in our tests, it told rightly whether a magnet has a net moment or is an antiferromagnet in 82 of 96, made strong magnets' net moments 14% too large on average, and gave moments to 13 of 22 that have no magnetic order. Its competing phases and elements may have used any of our builds. Put on one zero, their energies agreed within 0.13 meV per atom in nine of ten, but about one magnetic run in fifty ended in another state."}, "notes": ["The moments are spins alone, and a site's is that within a sphere whose radius is about 0.4 of its atom's shortest bond.", "A label such as Ni2 counts that element's sites, in the structure's order.", "The values with spin–orbit coupling rest on a further run, with no atom moved and the spins started along c. All the others leave it out.", "Plain r²SCAN's moments in the antiferromagnetic metals that we tested were about right where the measured ones are large, but 1 to 2 μB too high where those are about 2 μB or less. Plain r²SCAN also gives moments, small or large, to many metals that have no magnetic order."], "caution": "Some of these results are doubtful; see the notes after them.", "structure": {"cell": {"a": 3.725, "c": 19.387}, "sites": [["Ni", "2a", 0, 0, 0], ["Ni", "8g", 0, 0.5, 0.0928], ["Sn", "2b", 0, 0, 0.5], ["Te", "4e", 0, 0, 0.1773]], "relaxed_in": "r²SCAN+rVV10", "starting_structure": "a calculated one from the Alexandria database"}, "values": {"magnetic_order": "antiferromagnetic", "kind_of_order_is_decided_in_this_method": false, "net_moment_μB_per_formula_unit": 0.0, "site_moments_μB": {"Ni2": [0.19, -0.19]}, "with_spin_orbit": {"sizes_of_spin_moments_μB": {"Ni": {"from": 0.0, "to": 0.23}}}, "without_it_on_the_same_k_points": {"sizes_of_spin_moments_μB": {"Ni": {"from": 0.0, "to": 0.23}}}, "list_of_orders": [{"order": "the ground state's order (spins opposed in all of the Ni2–Ni2 pairs at 3.60 Å and all at 6.09 Å)", "energy_meV_per_magnetic_atom": -1.4}, {"order": "spins opposed in all of the Ni2–Ni2 pairs at 3.60 Å and none at 6.09 Å", "energy_meV_per_magnetic_atom": -0.8}, {"order": "no moments", "energy_meV_per_magnetic_atom": 0}]}, "ground_state": {"method": "r²SCAN+rVV10", "program": "dft", "energy_above_hull_meV_per_atom": 0}, "notes_on_the_results": {"notes": ["By their coarse meshes of k-points, the list's energies can be several meV off.", "The magnetic order is undecided, since the lowest states are too close to rank with confidence. The values are for one of them. Spins are parallel out to 2.63 Å, and opposed in all of the Ni2–Ni2 pairs at 3.60 Å and in none at 3.72 Å. The spins form alternating (001) layers, 3.6 to 6.1 Å apart. Only some starts reach its moments, and DFT often gives such a metal moments that the real one lacks, so this one's may not be real.", "This is the lowest state found from 15 collinear starts. The list's distances and energies, per magnetic atom, are from rougher runs with fewer k-points, on the structure relaxed from parallel spins. With the two compared states relaxed and with the full k-points, this state lies 1.1 meV per magnetic atom below the state without moments. The atoms that count as magnetic here are 4/5 of the Ni."]}}